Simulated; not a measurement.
{"formula": "VRuB3", "space_group": "Cmcm", "property": "relaxed structure and formation energy", "method": {"name": "r²SCAN", "program": "dft", "known_error": "On alloys and other crystals with few anions or none in our tests, it missed measured formation enthalpies by 0.05 eV per atom and volumes by 1.5% on average. Its competing phases and elements may have used any of our builds. Put on one zero, their energies agreed within 0.13 meV per atom in nine of ten, but about one magnetic run in fifty ended in another state."}, "notes": ["A learned potential took the relaxation's first steps, and DFT finished it. No distortion of lower symmetry was looked for, except any that an order of spins or orbitals brings, so the crystal may be unstable against one.", "The hull is built from a list of measured and predicted phases of these elements, in the same method. Most of those were relaxed by a learned potential and then loosely by DFT, which in a few left the potential's cell as it was.", "In our tests the cohesive energies of 22 transition metals missed by 0.4 eV per atom on average, and a compound carries its elements' errors in proportion.", "The states at the Fermi level are averaged over about 0.1 eV.", "A label such as B1 counts that element's sites, in the structure's order.", "The formation energy is relative to bcc V, hcp Ru and α-rhombohedral B.", "Our list of phases has no other structure of this formula, so none was compared."], "values": {"formation_energy_eV_per_atom": -0.549, "energy_above_hull_meV_per_atom": 57, "cohesive_energy_eV_per_atom": 6.46, "band_gap_eV": 0.0, "states_at_fermi_level_per_eV_per_atom": 0.47, "unenhanced_sommerfeld_coefficient_mJ_per_K2_per_mol_of_atoms": 1.11, "density_g_per_cm3": 7.13, "volume_Å3_per_atom": 8.59, "magnetic_order": "none", "dimensions_of_bonding": 3, "is_polar": false, "nearest_neighbours_Å": {"B–B": 1.71, "Ru–B": 2.16, "V–B": 2.33}, "neighbours": {"V": "12 B (4 at 2.33, 6 at 2.34 and 2 at 2.46 Å), 2 Ru at 2.76 Å and 6 V (2 at 2.96, 2 at 2.97 and 2 at 3.19 Å)", "Ru": "7 B (2 at 2.16, 4 at 2.22 and 1 at 2.36 Å), 2 V at 2.76 Å and 8 Ru (4 at 2.89, 2 at 2.96 and 2 at 3.19 Å)", "B1": "3 B (1 at 1.72 and 2 at 1.78 Å), 2 Ru at 2.16 Å and 4 V at 2.34 Å", "B2": "3 B (2 at 1.71 and 1 at 1.72 Å) and 6 V (4 at 2.33 and 2 at 2.34 Å)", "B3": "2 B at 1.78 Å (112° apart), 5 Ru (4 at 2.22 and 1 at 2.36 Å) and 2 V at 2.46 Å"}, "lowest_mixture_of_other_formulas": [{"formula": "VB2", "space_group": "P6/mmm", "share_of_atoms": 0.6, "formation_energy_eV_per_atom": -0.774, "structure_is_from": "the Materials Project"}, {"formula": "RuB", "space_group": "P-6m2", "share_of_atoms": 0.4, "formation_energy_eV_per_atom": -0.356, "structure_is_by_analogy": true}], "energy_above_that_mixture_meV_per_atom": 57}, "structure": {"cell": {"a": 3.185, "b": 18.261, "c": 2.955}, "sites": [["V", "4c", 0, 0.0704, 0.25], ["Ru", "4c", 0, 0.8021, 0.25], ["B", "4c", 0, 0.3818, 0.25], ["B", "4c", 0, 0.4762, 0.25], ["B", "4c", 0, 0.6729, 0.25]], "relaxed_in": "r²SCAN", "before_relaxation": {"source": "a calculated one from the Alexandria database", "space_group": "Cmcm", "cell": {"a": 3.201, "b": 18.376, "c": 2.969}, "sites": [["V", "4c", 0, 0.07, 0.25], ["Ru", "4c", 0, 0.8021, 0.25], ["B", "4c", 0, 0.3822, 0.25], ["B", "4c", 0, 0.4764, 0.25], ["B", "4c", 0, 0.6721, 0.25]]}}, "notes_on_the_results": {"notes": ["Weak moments appear on a coarse mesh of k-points, but not on the finest."]}, "run_times": {"relaxation_and_ground_state": ["The learned potential PET-OMat, first guess at the structure, which DFT may not use (10 atoms): 12 s on 4 vCPUs (AMD EPYC).", "r²SCAN single point, 10 runs (10 atoms): from 13 s (112 k-points, spin-polarised) to 51 s (384 k-points, spin-polarised, light settings) on 4 vCPUs (Intel Xeon), summing to 4.4 min.", "r²SCAN single point, 6 runs (spin-polarised): from 12 s (10 atoms, 1,040 k-points) to 27 s (20 atoms, 240 k-points, light settings) on 16 vCPUs, summing to 2.1 min.", "r²SCAN relaxation, 3 runs (10 atoms): from 8 s (1,040 k-points, 4 steps) to 17 s (440 k-points, spin-polarised, 6 steps) on 16 vCPUs, summing to 37 s.", "r²SCAN single point with band energies (10 atoms, 624 k-points, bands at 434 k-points): 11 s on 16 vCPUs (Intel Xeon).", "Together these used 65 vCPU-minutes."]}}